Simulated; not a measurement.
{"material": "amorphous Al₀.₅Ga₀.₅O₁.₀₉N₀.₂₇ on Ge", "family": "amorphous insulators on silicon, germanium and other cubic channels", "design": {"channel": "Ge", "host": "Al", "guest": "Ga", "share": 0.5, "nitrogen": 0.2}, "what": "band alignment of amorphous Al₀.₅Ga₀.₅O₁.₀₉N₀.₂₇ and Ge(001), as the mean of 10 stacks", "method": "A stack is periodic, with two abrupt interfaces on Ge(001), and has no native oxide, interlayer, hydrogen or fixed charge. The insulator has just enough extra anions to take the electrons of the faces' cut bonds. The insulator was melted and quenched between the faces by the learned potential PET-MAD, with every mass set to 25 u, under restraints that keep the channel whole, its back bonds free of anions, the anions apart and the film unpolarised. Then r²SCAN relaxed it for up to about eight steps at one k-point, with the channel's inner planes held, and lined up the two sides by the potentials at their atoms. The insulator's edges are medians over 6 cells of the glass alone, which PET-MAD quenched and r²SCAN relaxed. They are from PBE0 with 1/ε∞ of exact exchange, in one snapshot of PET-MAD's zero-point and 300 K vibrations. The channel's edges are HSE06's at r²SCAN's lattice, with the valence edge raised as spin–orbit coupling raises r²SCAN's. The code is our DFT code, but for the channel's lattice and spin–orbit shift and the glass's ε∞, which are VASP's. The optical permittivity is from r²SCAN in VASP.", "check_against_measurements": {"summary": "This method failed its check, against internal photoemission from one group on 12 channels and photoemission from seven groups on silicon. Between channels, a change in the insulator's conduction edge over the channel's valence edge was 0.68 eV off (root mean square), where 0.5 was allowed and predicting no change gives 0.70. A change of insulator was 0.69 eV off for electrons, against 0.64, and 0.87 for holes, against 0.92. Without silica, both were about twice as far off as predicting no change. Against internal photoemission, the conduction edges of insulators other than silica lay 0.5 eV too low on silicon, on average, and 0.5 eV too high on germanium. Barriers for holes were 0.7 eV too high on average, and Al₂O₃'s and HfO₂'s on silicon 0.9 to 2.3 eV too high. Nine of the alloy channels weren't compared, SiGe among them. The channel's gap, which the barrier for electrons subtracts, is unchecked, as are the density, the permittivity and the bonds.", "properties": {}}, "caveats": ["The potential feels no long-range field, and it sets where the ions near the interface end up, and so the interface's dipole. Melting eight pairs again in r²SCAN moved their mean barriers by up to 0.7 eV, and the standard errors leave that out.", "A stack has a gap if r²SCAN gives it over 0.3 eV at its one k-point. The others are averaged in, and the mean is unsound if they are the majority.", "By our own rule, a cell is partly crystallised if its cations' strongest Bragg peak is over half a perfect crystal's. Glassy ones have 0.15 to 0.4 of it, and some lie between.", "The hybrid's gaps of these glasses can miss those of real films by about 2 eV either way. Silica's is 9.9 eV against a measured 8.9 (Afanas'ev and Stesmans, 2000)."], "against_photoemission": "This very pair wasn't compared. In the check's Al₂O₃ on Ge, the insulator's conduction edge over the channel's valence edge is 0.58 eV above one group's measured value, and the barrier for holes is 0.48 eV above what follows from that group's gap of the insulator. Nitrogen moves the valence edge, and this design may miss by another amount.", "percent_of_stacks_with_a_gap": 70.0, "channel_gap_ev": 0.618, "values": {"electron_barrier_ev": 0.91, "hole_barrier_ev": 3.332, "insulator_gap_ev": 4.861, "density_g_cm3": 3.874, "optical_permittivity": 3.257}, "standard_errors_of_sampling": {"electron_barrier_ev": 0.161, "hole_barrier_ev": 0.157, "insulator_gap_ev": 0.095, "density_g_cm3": 0.075, "optical_permittivity": 0.054}, "standard_deviation_between_stacks_ev": 0.431, "with_the_glass_edges_from": {"r2scan": {"electron_barrier_ev": 0.165, "hole_barrier_ev": 2.038}, "hse06": {"electron_barrier_ev": 0.462, "hole_barrier_ev": 2.765}, "dielectric_dependent_pbe0_at_rest": {"electron_barrier_ev": 0.99, "hole_barrier_ev": 3.479}}, "partly_crystallised_but_counted_with_the_rest": {"stacks": "0 of 10", "cells_of_the_glass": "0 of 6"}, "definitions": "The barrier for holes is the channel's valence edge less the insulator's, and that for electrons is the insulator's conduction edge less the channel's. By our own rule, the glass's valence edge passes over one filled level for every 20 anions, which in oxides usually puts it 0.2 to 0.7 eV under the highest, and with nitrogen can put it further. Its conduction edge passes over up to as many empty levels that are spread over fewer than ten atoms.", "run_times": ["r²SCAN and HSE06 on the channel's crystal in our DFT code (8 atoms): 44 s on 16 vCPUs (Intel Xeon).", "melt, quench and vibrations of the glass with PET-MAD, 6 runs (128 atoms): 2,276 to 3,330 s each on 4 vCPUs (AMD EPYC).", "r²SCAN relaxation of the glass in our DFT code, 6 runs (128 atoms): 139 to 602 s each on 16 vCPUs (AMD EPYC, Intel Xeon).", "levels of the glass in our DFT code, once with HSE06 and twice with dielectric-dependent PBE0, 6 runs (128 atoms): 248 to 465 s each on 16 vCPUs (AMD EPYC, Intel Xeon).", "melt and quench of the insulator on the channel with PET-MAD, 10 runs (263 atoms): 758 to 1,492 s each on 16 vCPUs (AMD EPYC, Intel Xeon).", "r²SCAN relaxation of the stack in our DFT code, 10 runs (263 atoms): 304 to 744 s each on 16 vCPUs (AMD EPYC, Intel Xeon)."]}